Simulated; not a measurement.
{"formula": "LaSnSb2", "space_group": "P4/mmm", "property": "relaxed structure and formation energy", "method": {"name": "r²SCAN+rVV10", "program": "dft"}, "notes": ["A learned potential took the relaxation's first steps, and DFT finished it. No distortion of lower symmetry was looked for, except any that an order of spins or orbitals brings, so the crystal may be unstable against one.", "The values with spin–orbit coupling rest on a further run, with no atom moved. All the others leave it out.", "The hull is built from a list of measured and predicted phases of these elements, in the same method. Most of those were relaxed by a learned potential and then loosely by DFT, which in a few left the potential's cell as it was.", "The states at the Fermi level are averaged over about 0.1 eV.", "The formation energy is relative to double hcp La, grey Sn and rhombohedral Sb.", "Our list of phases has no other structure of this formula, so none was compared."], "structure": {"cell": {"a": 5.028, "c": 4.406}, "sites": [["La", "1a", 0, 0, 0], ["Sn", "1c", 0.5, 0.5, 0], ["Sb", "2e", 0, 0.5, 0.5]], "relaxed_in": "r²SCAN+rVV10", "before_relaxation": {"source": "a calculated one from the Alexandria database", "space_group": "P4/mmm", "cell": {"a": 5.044, "c": 4.464}, "sites": [["La", "1a", 0, 0, 0], ["Sn", "1c", 0.5, 0.5, 0], ["Sb", "2e", 0, 0.5, 0.5]]}}, "values": {"formation_energy_eV_per_atom": -0.675, "energy_above_hull_meV_per_atom": 107, "cohesive_energy_eV_per_atom": 4.0, "band_gap_eV": 0.0, "states_at_fermi_level_per_eV_per_atom": 0.57, "unenhanced_sommerfeld_coefficient_mJ_per_K2_per_mol_of_atoms": 1.34, "density_g_per_cm3": 7.47, "volume_Å3_per_atom": 27.85, "magnetic_order": "none", "formation_energy_with_spin_orbit_eV_per_atom": -0.677, "band_gap_with_spin_orbit_eV": 0.0, "states_at_fermi_level_with_spin_orbit_per_eV_per_atom": 0.58, "dimensions_of_bonding": 3, "is_polar": false, "nearest_neighbours_Å": {"La–Sb": 3.34, "Sn–Sb": 3.34}, "neighbours": {"La": "8 Sb at 3.34 Å and 4 Sn at 3.56 Å [cuboctahedron]", "Sn": "8 Sb at 3.34 Å and 4 La at 3.56 Å", "Sb": "4 La at 3.34 Å and 4 Sn at 3.34 Å"}, "shortest_distances_of_other_pairs_Å": {"Sb–Sb": 3.56}, "lowest_mixture_of_other_formulas": [{"formula": "LaSb2", "space_group": "Cmce", "share_of_atoms": 0.75, "formation_energy_eV_per_atom": -1.043, "structure_is_from": "the Materials Project"}, {"formula": "Sn", "share_of_atoms": 0.25}], "energy_above_that_mixture_meV_per_atom": 107}, "notes_on_the_results": {"notes": ["No moments survive from a start with parallel spins."], "on_the_method": {"known_error": "On compounds with a large volume per atom in our tests, it missed measured formation enthalpies by 0.06 eV per atom and volumes by 1.7% on average. Its competing phases and elements may have used any of our builds. Put on one zero, their energies agreed within 0.13 meV per atom in nine of ten, but about one magnetic run in fifty ended in another state."}}, "run_times": {"relaxation_and_ground_state": ["The learned potential PET-MAD, first guess at the structure, which DFT may not use (4 atoms): 12 s on 4 vCPUs (AMD EPYC).", "r²SCAN+rVV10 single point, 3 runs (4 atoms): from 6 s (288 k-points, light settings) to 11 s (288 k-points, spin-polarised, light settings) on 4 vCPUs (Intel Xeon), summing to 28 s.", "r²SCAN+rVV10 relaxation (4 atoms, 320 k-points, 4 steps): 14 s on 4 vCPUs (Intel Xeon).", "r²SCAN+rVV10 relaxation (4 atoms, 1,936 k-points, 6 steps): 23 s on 16 vCPUs (Intel Xeon).", "r²SCAN+rVV10 single point with band energies (4 atoms, 384 k-points, bands at 193 k-points): 12 s on 4 vCPUs (Intel Xeon).", "r²SCAN+rVV10 single point with density of states (4 atoms, 1,372 k-points): 47 s on 4 vCPUs (Intel Xeon).", "r²SCAN+rVV10+SOC single point with density of states (4 atoms, 1,372 k-points): 14 s on 16 vCPUs (Intel Xeon).", "Together these used 17 vCPU-minutes."]}}